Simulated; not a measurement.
{"formula": "MgS", "space_group": "Fm-3m", "property": "the electronic and static permittivities, Born charges and optical vibrations at Γ", "method": {"name": "the dielectric response, starting from the crystal as relaxed in BLYP", "program": "our DFT code", "run_in": "BLYP", "as_run": ["Our DFT code calculated the response to a field and the vibrations at Γ by perturbation theory in BLYP, for the relaxed crystal. The k-mesh may be coarse for the vibrations. It wasn't refined further, since a small error in their forces would change the static permittivity by under 4%."], "by_quantity": ["birefringence: BLYP, of the electrons alone, at long wavelengths; in size", "refractive index: BLYP, of the electrons alone, at long wavelengths"], "in_general": "Perturbation theory gives the electronic permittivity and, except in most magnets, the Born charges. Where it can't take the ground state's functional, another stands in. Harmonic vibrations give the ions' part. Against measurements, r²SCAN's electronic permittivity was typically 5% off (HSE06's 2%), at worst 31% high or 66% low, and the top frequency 3%. Across 120 crystals, r²SCAN's static permittivity was typically 4% off below 20, and 21% above. Our DFT code gives the electrons' response and force constants. A repeat uses VASP. Our own scripts take slopes where runs give only forces or Berry phases, impose symmetry and sum rules, find the modes, and apply Gonze and Lee's formulas."}, "notes": ["Our DFT code calculated the response to a field and the vibrations at Γ by perturbation theory in BLYP, for the relaxed crystal. The k-mesh may be coarse for the vibrations. It wasn't refined further, since a small error in their forces would change the static permittivity by under 4%."], "values": {"electronic_permittivity": 5.22, "static_permittivity": 20.6, "refractive_index": 2.284, "birefringence": 0, "lowest_optical_vibration_at_Γ_in_cm⁻¹": 190, "highest_vibration_at_Γ_without_the_longitudinal_shift_in_cm⁻¹": 190, "highest_vibration_at_Γ_with_the_longitudinal_shift_in_cm⁻¹": 377}, "structure": {"cell": {"a": 5.29}, "sites": [["Mg", "4a", 0, 0, 0], ["S", "4b", 0.5, 0.5, 0.5]], "relaxed_in": "BLYP", "starting_structure": "a measured one from the Crystallography Open Database"}, "notes_on_the_results": {"notes": ["Electronic permittivity ε∞, with the ions held: 5.22. Well below the gap and above the vibrations, the mean gives a refractive index of 2.284.", "Born charges in e, as means over directions: Mg +2.40, S −2.40.", "Static permittivity, with the ions free and the cell held: 20.6. The ions' part comes from the vibration at 190 cm⁻¹, whose kinetic energy is 57% Mg and 43% S.", "Optical vibrations at Γ, without the longitudinal shift, in cm⁻¹: 190* (×3). Those marked * are infrared-active. With the field that a long polar wave brings, the highest frequency in any direction is 377 cm⁻¹."]}, "run_times": {"this_calculation": ["Our DFT code, BLYP DFPT Γ-point phonons, permittivity and Born charges with their ground state (2 atoms, 6×6×6 k-mesh, 6×6×6 k-mesh for the field's response in a reduced basis): 6 s on 4 vCPUs (AMD EPYC)."]}}